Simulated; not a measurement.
{"formula": "BaTiO3", "space_group": "R3m", "property": "Seebeck coefficient against doping and temperature", "of": {"carriers": "holes"}, "method": {"name": "Boltzmann equation at a constant relaxation time, on HSE06's bands with spin–orbit coupling, as our own script fitted them to its levels and r²SCAN's", "program": "The DFT code and BoltzTraP2 26.3.1", "known_error": "In our only tests with gaps over 1 eV in r²SCAN, on three oxides and TiCoSb, whose gaps reach 2.2 eV, it fell short of all 14 measured coefficients, typically by a third."}, "notes": ["BoltzTraP2 interpolated the bands from 295 k-points that symmetry leaves distinct, and misses further points near the edges by about 2 meV.", "Each mass is that of one parabolic band with as many holes and the same conductivity or Seebeck coefficient.", "The values without an axis are for grains of all orientations side by side.", "While one sign of carrier conducts, the coefficient depends on how the relaxation time changes with energy, and not on its length. The second set of values has scattering in proportion to the density of states, which in doped crystals missed measurements by more, nearly always falling short, and sometimes had the wrong sign.", "Doping only moves the Fermi level in the static crystal's bands, which is crude at 10²¹ per cm³. Phonon drag and polarons are left out, and whether the crystal can be so doped or so heated isn't calculated.", "The remaining notes are on the crystal's structure and ground state.", "The gap in r²SCAN is typically 20 to 30% too narrow, by our tests."], "caution": "Some of these results are doubtful; see the notes after them.", "values": {"net_doping_per_cm3": [1e+18, 1e+19, 1e+20, 1e+21], "seebeck_coefficient_microvolt_per_K": {"300 K": [741, 542, 346, 160], "600 K": [814, 616, 418, 222], "900 K": [853, 655, 457, 259]}, "seebeck_coefficient_with_scattering_by_density_of_states_microvolt_per_K": {"300 K": [656, 458, 273, 135], "600 K": [780, 582, 386, 201], "900 K": [827, 628, 430, 236]}, "seebeck_coefficient_by_axis_microvolt_per_K": {"a": {"300 K": [740, 542, 346, 160], "600 K": [814, 616, 417, 221], "900 K": [852, 654, 456, 258]}, "c": {"300 K": [742, 544, 348, 160], "600 K": [815, 617, 419, 222], "900 K": [855, 656, 458, 261]}}, "conductivity_over_relaxation_time_1e18_per_ohm_m_s": {"300 K": [0.014, 0.14, 1.4, 14], "600 K": [0.014, 0.14, 1.4, 14], "900 K": [0.014, 0.14, 1.4, 13]}, "conductivity_over_relaxation_time_by_axis_1e18_per_ohm_m_s": {"a": {"300 K": [0.014, 0.14, 1.4, 14], "600 K": [0.014, 0.14, 1.4, 14], "900 K": [0.013, 0.13, 1.3, 13]}, "c": {"300 K": [0.015, 0.15, 1.5, 15], "600 K": [0.014, 0.14, 1.4, 14], "900 K": [0.014, 0.14, 1.4, 14]}}, "fermi_level_below_the_valence_band_top_eV": {"300 K": [-0.14, -0.08, -0.02, 0.05], "600 K": [-0.35, -0.23, -0.11, 0.02], "900 K": [-0.58, -0.4, -0.22, -0.03]}, "conductivity_mass_in_electron_masses": {"300 K": [2.0, 2.0, 2.0, 2.0], "600 K": [2.0, 2.0, 2.0, 2.0], "900 K": [2.1, 2.1, 2.1, 2.1]}, "seebeck_mass_in_electron_masses": {"300 K": [6.8, 6.8, 6.8, 6.7], "600 K": [6.0, 6.0, 6.0, 5.8], "900 K": [5.4, 5.4, 5.4, 5.3]}, "highest_power_factor_over_relaxation_time_1e10_W_per_m_K2_s": {"300 K": 37, "600 K": 68, "900 K": 90}, "doping_at_that_power_factor_per_cm3": {"300 K": 1e+21, "600 K": 1e+21, "900 K": 1e+21}, "seebeck_coefficient_at_that_power_factor_microvolt_per_K": {"300 K": 160, "600 K": 222, "900 K": 259}, "gap_of_these_bands_eV": 3.94}, "structure": {"cell": {"a": 5.68, "c": 6.994}, "sites": [["Ba", "3a", 0, 0, 0], ["Ti", "3a", 0, 0, 0.4866], ["O", "9b", 0.1635, 0.8365, 0.3496]], "relaxed_in": "r²SCAN", "starting_structure": "a measured one from the Crystallography Open Database"}, "ground_state": {"method": "r²SCAN", "program": "dft", "energy_above_hull_meV_per_atom": 0, "magnetic_order": "none"}, "notes_on_the_results": {"notes": ["The bands are r²SCAN's, corrected by a fit to HSE06's own levels at 64 k-points. Near the edges the fit misses a point that is left out of it by about 1 meV, on average.", "The bands have a gap of 3.94 eV, against a gap of 2.86 eV in r²SCAN with spin–orbit coupling.", "Within 0.3 eV of their top, the valence bands have maxima at the zone-boundary point k = (0, 0, 1.5) (one valley), at the zone-boundary point k = (0, 0, 1.5) (one valley, 0.02 eV lower) and at the zone-boundary point k = (0, 0, 1.5) (one valley, 0.04 eV lower). Here k is in the reciprocal axes of the conventional cell. Valleys with a barrier of under 15 meV between them count as one.", "The highest power factor is sought among the dopings of 10¹⁷ to 10²¹ per cm³ that give the coefficient the carriers' own sign, and leave the Fermi level within 0.5 eV of the gap. At 300, 600 and 900 K it is still rising at one of those limits."]}, "run_times": {"this_property": ["r²SCAN+SOC single point with band energies, 2 runs (5 atoms, 128 k-points): 24 s (bands at 16 k-points) and 38 s (bands at 85 k-points) on 4 vCPUs (AMD EPYC).", "r²SCAN+SOC single point with band energies (5 atoms, 128 k-points, bands at 271 k-points): 27 s on 16 vCPUs (Intel Xeon).", "Gaussian-process model of a hybrid's correction to the bands, 3 runs: 1 to 2 s each on 4 vCPUs (AMD EPYC), summing to 5 s.", "HSE06+SOC single point with band energies, 2 runs (5 atoms, 108 k-points, light settings): 3.1 min (bands at 20 k-points) and 4.3 min (bands at 28 k-points) on 16 vCPUs (AMD EPYC).", "BoltzTraP2, band interpolation and Boltzmann transport (5 atoms, 14 bands, 295 irreducible k-points): 11 s on 4 vCPUs (AMD EPYC).", "BoltzTraP2, band interpolation and search for valleys (5 atoms, 14 bands, 295 irreducible k-points): 4 s on 4 vCPUs (AMD EPYC).", "Together these used 2.2 vCPU-hours."]}}